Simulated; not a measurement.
{"material": "GaN with Sc on 41.7% of the cation sites, with the dopants filling whole columns along c, stress-free", "series": ["GaN with 20 Sc on cation sites, in a cell of 48 formula units, stress-free: the dopants' arrangement changes", "GaN with n Sc on cation sites, in a cell of 48 formula units, with the dopants filling whole columns along c, stress-free: the number n changes"], "method": "Plane-wave PAW DFT in our DFT code, with static nuclei, in a neutral periodic cell of 48 formula units, Ga28Sc20N48. Structures were searched with the learned potential PET-MAD, which also proposed the steps, and relaxed on r²SCAN+rVV10's forces at the k-point (¼, ¼, ¼). Values in r²SCAN, PBEsol and LDA are each relaxed again in that functional, on its own lattice, and HSE06's are single points on the r²SCAN+rVV10 structures. Energies, gaps and charges are taken on four k-points that include Γ, after a search for lower electronic states, which also tries spin in the main method, and in the others if the gap is narrow. A gap is between the last filled and the first empty level there, a defect's included. The smooth cutoff is centred at 570 eV, or 510 eV in HSE06. The cell's size and c/a are free, and it keeps its hexagonal or cubic shape. Coordinations are Hoppe's effective ones, with their weighted bond lengths. The layered structure is the wurtzite's own cell, relaxed with each column's mean buckling held at zero, so it needn't be a minimum. Rock salt and zinc blende have a quasi-random arrangement of their own. Two cells' levels are lined up by the mean electrostatic potential at their N atoms. There is no vibrational, surface or interface energy.", "known_errors": ["The checks against measurements give mean differences, for r²SCAN+rVV10 unless another method is named. Our marks were set beforehand. A value's is in brackets, and changes between compositions or stresses have to be within 50% of their size, with 80% going the right way.", "The lattice constant a, against AlScN and GaScN films: 0.8% off on 13 values (mark 1%); the changes are 31% off; 9 of 9 go the right way. This met our marks.", "The ratio c/a, against AlScN, AlBN, GaScN and ZnMgO films: 0.9% off on 20 values (mark 1.5%); the changes are 33% off; 12 of 12 go the right way. This met our marks.", "The HSE06 gap, against AlScN, AlBN, AlYN and ZnMgO films: 12% off on 13 values (mark 10%); the changes are 39% off; 7 of 8 go the right way. This missed our marks.", "The dopant's share past which rock salt is lower than wurtzite, against where it first appears in films: 33% off on 4 values (mark 25%). This missed our marks. It's 49% against 35 to 40% in AlScN, 37% against 58% in ZnMgO, and 19% against 30% in AlCrN.", "Other dopants weren't checked, nor the effects of vacancies or strain.", "VASP's r²SCAN+rVV10 differs by 1% on 7 energies (of 339 meV per formula unit on average).", "In undoped crystals, on 33 energies (of 350 meV per formula unit on average), the differences from the RPA are 3% for r²SCAN+rVV10, 5% for r²SCAN, 9% for PBEsol, 6% for LDA and 4% for HSE06.", "A doped cell's stress-free phases are searched twice, the second time harder. So a lower form may remain.", "Another quasi-random arrangement of the dopants changed 36 energies between phases by 5% on average, and 27 meV per formula unit at most."], "energy_over_the_wurtzite_phase_meV_per_formula_unit": {"layered hexagonal (held flat)": {"r²SCAN+rVV10": 146.0, "r²SCAN": 158.3, "PBEsol": 127.7, "LDA": 124.1, "HSE06": 155.6, "methods_agree_on_the_sign": "yes"}, "rock salt": {"r²SCAN+rVV10": 258.8, "r²SCAN": 315.0, "PBEsol": 237.4, "LDA": 222.7, "HSE06": 318.8, "methods_agree_on_the_sign": "yes"}, "zinc blende": {"r²SCAN+rVV10": 96.3, "r²SCAN": 94.9, "PBEsol": 88.4, "LDA": 91.0, "HSE06": 99.1, "methods_agree_on_the_sign": "yes"}}, "lowest_of_these": {"r²SCAN+rVV10": "wurtzite", "r²SCAN": "wurtzite", "PBEsol": "wurtzite", "LDA": "wurtzite", "HSE06": "wurtzite"}, "changes": {"from": "GaN with Sc on 41.7% of the cation sites, stress-free", "the wurtzite phase's own energy, in meV per formula unit": {"r²SCAN+rVV10": -23.3, "r²SCAN": -22.9, "PBEsol": -20.1, "LDA": -21.3, "HSE06": -22.2, "methods_agree_on_the_sign": "yes"}, "the layered hexagonal (held flat) phase's energy over the wurtzite phase's, in meV per formula unit": {"r²SCAN+rVV10": 10.8, "r²SCAN": 10.7, "PBEsol": 8.7, "LDA": 9.8, "HSE06": 10.1, "methods_agree_on_the_sign": "yes"}, "the rock salt phase's energy over the wurtzite phase's, in meV per formula unit": {"r²SCAN+rVV10": 23.3, "r²SCAN": 23.0, "PBEsol": 20.1, "LDA": 21.3, "HSE06": 22.2, "methods_agree_on_the_sign": "yes"}, "the zinc blende phase's energy over the wurtzite phase's, in meV per formula unit": {"r²SCAN+rVV10": 23.3, "r²SCAN": 23.0, "PBEsol": 20.1, "LDA": 21.3, "HSE06": 22.2, "methods_agree_on_the_sign": "yes"}, "the wurtzite phase's gap, in eV": {"r²SCAN+rVV10": 0.12, "r²SCAN": 0.11, "PBEsol": 0.12, "LDA": 0.11, "HSE06": 0.12, "methods_agree_on_the_sign": "yes"}, "the wurtzite phase's last filled and first empty levels, in eV": {"HSE06": [0.0, 0.12]}}, "phases": {"wurtzite": {"search": "PET-MAD relaxed 51 starts, of which 51 kept this phase, and r²SCAN+rVV10 refined 2.", "r²SCAN+rVV10": {"a_A": 3.336, "c_A": 5.164, "c_over_a": 1.548, "mean_u": 0.391, "least_and_most_buckling_of_a_column_A": [0.45, 0.65], "volume_per_cation_site_A3": 24.88, "by_element": {"Ga": {"coordination": 4.0, "bond_A": 1.957, "bader_charge_e": 1.64}, "Sc": {"coordination": 4.0, "bond_A": 2.088, "bader_charge_e": 1.89}, "N": {"coordination": 3.9, "bond_A": 2.002, "bader_charge_e": -1.75}}}, "r²SCAN": {"a_A": 3.34, "c_A": 5.184}, "PBEsol": {"a_A": 3.334, "c_A": 5.163}, "LDA": {"a_A": 3.306, "c_A": 5.11}, "gap_eV": {"r²SCAN+rVV10": 3.14, "r²SCAN": 3.15, "PBEsol": 2.7, "LDA": 2.87, "HSE06": 3.94}}, "layered hexagonal (held flat)": {"r²SCAN+rVV10": {"a_A": 3.485, "c_A": 4.52, "c_over_a": 1.297, "mean_u": 0.5, "least_and_most_buckling_of_a_column_A": [0.0, 0.0], "volume_per_cation_site_A3": 23.77, "by_element": {"Ga": {"coordination": 4.2, "bond_A": 2.011, "bader_charge_e": 1.66}, "Sc": {"coordination": 4.7, "bond_A": 2.135, "bader_charge_e": 1.9}, "N": {"coordination": 4.3, "bond_A": 2.059, "bader_charge_e": -1.76}}}, "r²SCAN": {"a_A": 3.49, "c_A": 4.535}, "PBEsol": {"a_A": 3.485, "c_A": 4.51}, "LDA": {"a_A": 3.456, "c_A": 4.466}, "gap_eV": {"r²SCAN+rVV10": 1.95, "r²SCAN": 1.96, "PBEsol": 1.55, "LDA": 1.51, "HSE06": 2.76}, "last_filled_and_first_empty_levels'_shifts_from_the_wurtzite_phase_eV": {"HSE06": [0.95, -0.23]}}, "rock salt": {"search": "PET-MAD relaxed 51 starts, of which 51 kept this phase, and r²SCAN+rVV10 refined 2.", "r²SCAN+rVV10": {"a_A": 4.34, "volume_per_cation_site_A3": 20.43, "by_element": {"Ga": {"coordination": 5.9, "bond_A": 2.143, "bader_charge_e": 1.69}, "Sc": {"coordination": 6.0, "bond_A": 2.199, "bader_charge_e": 1.92}, "N": {"coordination": 5.9, "bond_A": 2.164, "bader_charge_e": -1.78}}}, "r²SCAN": {"a_A": 4.349}, "PBEsol": {"a_A": 4.337}, "LDA": {"a_A": 4.299}, "gap_eV": {"r²SCAN+rVV10": 1.96, "r²SCAN": 1.98, "PBEsol": 1.53, "LDA": 1.48, "HSE06": 2.73}, "last_filled_and_first_empty_levels'_shifts_from_the_wurtzite_phase_eV": {"HSE06": [0.72, -0.49]}}, "zinc blende": {"search": "PET-MAD relaxed 51 starts, of which 51 kept this phase, and r²SCAN+rVV10 refined 2.", "r²SCAN+rVV10": {"a_A": 4.646, "volume_per_cation_site_A3": 25.07, "by_element": {"Ga": {"coordination": 4.0, "bond_A": 1.967, "bader_charge_e": 1.61}, "Sc": {"coordination": 4.0, "bond_A": 2.078, "bader_charge_e": 1.88}, "N": {"coordination": 3.9, "bond_A": 2.005, "bader_charge_e": -1.72}}}, "r²SCAN": {"a_A": 4.656}, "PBEsol": {"a_A": 4.644}, "LDA": {"a_A": 4.601}, "gap_eV": {"r²SCAN+rVV10": 3.04, "r²SCAN": 3.05, "PBEsol": 2.59, "LDA": 2.74, "HSE06": 3.88}, "last_filled_and_first_empty_levels'_shifts_from_the_wurtzite_phase_eV": {"HSE06": [-0.2, -0.27]}}}, "r²SCAN+rVV10_structure_of_the_wurtzite_phase": {"cell_A": [[10.008, 0.0, 0.0], [0.0, 11.556, 0.0], [0.0, 0.0, 10.328]], "fractional_positions": {"Ga": "0.9979 0.0033 0.0014; 0.1526 0.2518 0.0013; 0.9953 0.1649 0.2514; 0.1570 0.4170 0.2512; 0.9979 0.0033 0.5014; 0.1526 0.2518 0.5013; 0.9953 0.1649 0.7514; 0.1570 0.4170 0.7512; 0.9954 0.4986 0.0013; 0.9989 0.6684 0.2510; 0.1600 0.9200 0.2526; 0.9954 0.4986 0.5013; 0.9989 0.6684 0.7510; 0.1600 0.9200 0.7526; 0.5032 0.7500 0.0028; 0.5013 0.9170 0.2523; 0.5032 0.7500 0.5028; 0.5013 0.9170 0.7523; 0.8362 0.2469 0.0025; 0.6743 0.1592 0.2523; 0.8362 0.2469 0.5025; 0.6743 0.1592 0.7523; 0.6736 0.5034 0.0033; 0.8384 0.7489 0.0013; 0.8431 0.9171 0.2514; 0.6736 0.5034 0.5033; 0.8384 0.7489 0.5013; 0.8431 0.9171 0.7514", "Sc": "0.1554 0.7527 0.9977; 0.1554 0.7527 0.4977; 0.3301 0.9983 0.9966; 0.5082 0.2482 0.9977; 0.3241 0.1703 0.2468; 0.5060 0.4165 0.2484; 0.3301 0.9983 0.4966; 0.5082 0.2482 0.4977; 0.3241 0.1703 0.7468; 0.5060 0.4165 0.7485; 0.3269 0.4962 0.9974; 0.3325 0.6711 0.2475; 0.3269 0.4962 0.4974; 0.3325 0.6711 0.7474; 0.6752 0.9929 0.9968; 0.8400 0.4129 0.2473; 0.6752 0.9929 0.4968; 0.8400 0.4129 0.7473; 0.6743 0.6745 0.2477; 0.6743 0.6745 0.7477", "N": "0.0009 0.0040 0.1910; 0.1473 0.2564 0.1901; 0.9959 0.1652 0.4409; 0.1495 0.4116 0.4394; 0.0009 0.0040 0.6910; 0.1473 0.2564 0.6901; 0.9959 0.1652 0.9409; 0.1495 0.4116 0.9394; 0.0070 0.5091 0.1891; 0.1575 0.7573 0.2025; 0.9880 0.6572 0.4386; 0.1542 0.9237 0.4407; 0.0070 0.5091 0.6891; 0.1575 0.7573 0.7025; 0.9880 0.6572 0.9386; 0.1542 0.9237 0.9407; 0.3311 0.9943 0.2029; 0.5100 0.2412 0.2027; 0.3223 0.1752 0.4525; 0.5105 0.4223 0.4532; 0.3311 0.9943 0.7029; 0.5100 0.2412 0.7027; 0.3223 0.1752 0.9525; 0.5105 0.4223 0.9532; 0.3244 0.4938 0.2025; 0.5025 0.7593 0.1907; 0.3363 0.6713 0.4535; 0.5017 0.9087 0.4406; 0.3245 0.4938 0.7025; 0.5025 0.7593 0.6907; 0.3363 0.6713 0.9535; 0.5017 0.9087 0.9406; 0.6713 0.9949 0.2027; 0.8330 0.2380 0.1905; 0.6808 0.1645 0.4406; 0.8331 0.4133 0.4531; 0.6713 0.9949 0.7027; 0.8330 0.2380 0.6905; 0.6808 0.1645 0.9406; 0.8331 0.4133 0.9531; 0.6742 0.5040 0.1926; 0.8476 0.7585 0.1888; 0.6705 0.6688 0.4535; 0.8483 0.9088 0.4397; 0.6742 0.5040 0.6926; 0.8476 0.7585 0.6888; 0.6705 0.6688 0.9535; 0.8483 0.9088 0.9397"}}, "run_times": ["one phase's search with PET-MAD, and its r²SCAN+rVV10 relaxations in our DFT code, 2 runs (96 atoms): 118 to 123 s each on 8 vCPUs (AMD EPYC).", "one phase's search with PET-MAD, and its r²SCAN+rVV10 relaxations in our DFT code, 4 runs (96 atoms): 123 to 211 s each on 4 vCPUs (AMD EPYC).", "one route's r²SCAN+rVV10 relaxations and elastic bands in our DFT code, with starts and steps from PET-MAD (96 atoms): 1,292 s on 8 vCPUs (Intel Xeon).", "r²SCAN+rVV10 single points in our DFT code, with a search for lower electronic states and Bader charges (96 atoms): 1,006 s on 8 vCPUs (AMD EPYC).", "the phases, bands and saddle relaxed again in r²SCAN, in our DFT code, with steps from PET-MAD (96 atoms): 689 s on 8 vCPUs (AMD EPYC).", "r²SCAN single points in our DFT code, with a search for lower electronic states (96 atoms): 444 s on 8 vCPUs (AMD EPYC).", "the phases, bands and saddle relaxed again in PBEsol, in our DFT code, with steps from PET-MAD (96 atoms): 993 s on 8 vCPUs (Intel Xeon).", "PBEsol single points in our DFT code, with a search for lower electronic states (96 atoms): 177 s on 8 vCPUs (Intel Xeon).", "the phases, bands and saddle relaxed again in LDA, in our DFT code, with steps from PET-MAD (96 atoms): 687 s on 8 vCPUs (Intel Xeon).", "LDA single points in our DFT code, with a search for lower electronic states (96 atoms): 127 s on 8 vCPUs (AMD EPYC 9755).", "HSE06 single points in our DFT code, with a search for lower electronic states (96 atoms): 1,469 s on 16 vCPUs (AMD EPYC)."]}